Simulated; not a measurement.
{"formula": "C12H9BrCl2N2O4", "space_group": "P-1", "property": "refractive index and optical absorption", "method": {"name": "r²SCAN+rVV10 by independent particles, moved to HSE06's gap, without excitons, local fields, phonons or spin–orbit coupling", "program": "dft", "known_error": "In our tests on three crystals of molecules or rare-gas atoms the refractive index was 6 to 9% too high, partly because their relaxed cells are denser than the measured ones."}, "notes": ["Local fields, which are strong in a molecule or a molecular ion, would lower the index most along its bonds, and can halve the birefringence, though they hardly changed a carbonate's.", "The onsets rest on HSE06's gap, which is too narrow in such crystals, and leave out excitons, which lower a real edge and so take back much of that error, or reverse it. In our two tests, that gap lay 0.3 and 0.4 eV above the measured edge of absorption.", "Coordinates of k are in the reciprocal axes of the conventional cell.", "The remaining notes are on the crystal's structure and ground state.", "In a crystal of molecules, the gap in r²SCAN+rVV10 was typically 35 to 45% narrower than by G₀W₀ in our tests."], "values": {"refractive_index_at_long_wavelengths": 1.77, "electronic_permittivity": 3.12, "refractive_index_at_589_nm": 1.82, "refractive_index_at_589_nm_by_polarisation": {"at 26° from c": 1.67, "at 21° from b": 1.85, "at 32° from a": 1.92}, "birefringence_at_long_wavelengths": 0.23, "birefringence_at_589_nm": 0.25, "abbe_number": 20, "onset_of_direct_absorption_at_1_per_μm_eV": 4.08, "onset_above_band_gap_eV": 0.0, "onset_of_direct_absorption_at_10_per_μm_eV": 4.18, "direct_absorption_at_589_nm_per_μm": 0, "efficiency_of_an_ideal_solar_cell_0.5_μm_thick_by_direct_absorption_percent": 0.0}, "structure": {"cell": {"a": 7.483, "b": 8.945, "c": 11.951, "alpha": 76.07, "beta": 77.04, "gamma": 66.21}, "sites": [["C", "2i", 0.026, 0.1621, 0.0937], ["C", "2i", 0.051, 0.0575, 0.8036], ["C", "2i", 0.0512, 0.2199, 0.7443], ["C", "2i", 0.0962, 0.9882, 0.1203], ["C", "2i", 0.1049, 0.4935, 0.2588], ["C", "2i", 0.1639, 0.7809, 0.8477], ["C", "2i", 0.308, 0.1063, 0.3665], ["C", "2i", 0.3359, 0.773, 0.5544], ["C", "2i", 0.34, 0.6644, 0.3938], ["C", "2i", 0.391, 0.8957, 0.7108], ["C", "2i", 0.4476, 0.827, 0.6097], ["C", "2i", 0.4552, 0.0635, 0.2731], ["H", "2i", 0.021, 0.5248, 0.7589], ["H", "2i", 0.1025, 0.4727, 0.3526], ["H", "2i", 0.1642, 0.0974, 0.3875], ["H", "2i", 0.2422, 0.4115, 0.2173], ["H", "2i", 0.2336, 0.7799, 0.3547], ["H", "2i", 0.2637, 0.5848, 0.4474], ["H", "2i", 0.2952, 0.2042, 0.5144], ["H", "2i", 0.4502, 0.6023, 0.3268], ["H", "2i", 0.4534, 0.008, 0.2029], ["O", "2i", 0.0973, 0.6587, 0.2079], ["O", "2i", 0.1697, 0.2454, 0.661], ["O", "2i", 0.1629, 0.7915, 0.5859], ["O", "2i", 0.4463, 0.701, 0.4628], ["N", "2i", 0.2105, 0.912, 0.7847], ["N", "2i", 0.3676, 0.1729, 0.4352], ["Br", "2i", 0.3479, 0.8554, 0.0608], ["Cl", "2i", 0.1453, 0.2828, 0.0055], ["Cl", "2i", 0.3279, 0.5834, 0.8556]], "relaxed_in": "r²SCAN+rVV10", "starting_structure": "a measured one from the Crystallography Open Database"}, "ground_state": {"method": "r²SCAN+rVV10", "program": "dft", "energy_above_hull_meV_per_atom": 327, "magnetic_order": "none"}, "notes_on_the_results": {"notes": ["Every transition is moved up by 0.76 eV, which makes the least direct gap 4.08 eV, as in HSE06. That is also its band gap.", "The transition across r²SCAN+rVV10's least direct gap, at the zone-boundary point k = (0.5, 0.5, 0), is weak: its Kane energy 2|p|²/m is 0.37 eV, as a mean over polarisations. The first transition at that point whose mean Kane energy is 1 eV or more lies 0.19 eV higher. But absorption is strong just above that gap, so the transition across the least direct gap doesn't describe the edge.", "Some polarisation reaches 1 per μm at 4.08 eV, and at 4.30 eV all of them do, a spread of 0.21 eV. The first polarisation lies nearly perpendicular to the ab plane and the last at 18° from a, 83° apart.", "Up to 11 eV, the mean ε₂, smoothed by 0.1 eV, has peaks of 3.3 at 4.4 eV, 4.1 at 4.8 eV, 2.2 at 6.4 eV and 1.7 at 8.1 eV."]}, "run_times": {"this_property": ["HSE06 single point with band energies (60 atoms, 12 k-points, bands at 7 k-points): 1.9 min on 32 vCPUs (Intel Xeon).", "r²SCAN+rVV10 single point with independent-particle optics (60 atoms, 30 k-points, 272 bands, k·p interpolation between the k-points): 95 s on 16 vCPUs (Intel Xeon).", "r²SCAN+rVV10 single point with independent-particle optics (60 atoms, 30 k-points, 1 k-point for the optics, 88 empty bands): 53 s on 16 vCPUs (Intel Xeon).", "Together these used 99 vCPU-minutes."]}}